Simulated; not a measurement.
{"formula": "Li4Ta3NbO12", "space_group": "R3", "property": "relaxed structure and formation energy", "method": {"name": "r²SCAN", "program": "dft", "known_error": "On oxides and halides in our tests, it missed measured formation enthalpies by 0.07 eV per atom and volumes by 1% on average. Its competing phases and elements may have used one too. Put on one zero, their energies agreed within 0.13 meV per atom in nine of ten, but about one magnetic run in fifty ended in another state."}, "notes": ["A learned potential took the relaxation's first steps, and DFT finished it. No distortion of lower symmetry was looked for, except any that an order of spins or orbitals brings, so the crystal may be unstable against one.", "The values with spin–orbit coupling rest on a further run, with no atom moved. All the others leave it out.", "The hull is built from a list of measured and predicted phases of these elements, in the same method. Most of those were relaxed by a learned potential and then loosely by DFT, which in a few left the potential's cell as it was.", "In our tests the cohesive energies of 22 transition metals missed by 0.4 eV per atom on average, and a compound carries its elements' errors in proportion.", "A label such as Li1 counts that element's sites, in the structure's order.", "The formation energy is relative to bcc Li, bcc Ta, bcc Nb and O₂ molecules.", "Our list of phases has no other structure of this formula, so none was compared.", "In a wide-gap oxide of Ti, V, Nb, Ta, Mo or W, the gap in r²SCAN is typically 0 to 15% below the measured edge of absorption, by our tests."], "caution": "Some of these results are doubtful; see the notes after them.", "structure": {"cell": {"a": 5.136, "c": 27.638}, "sites": [["Li", "3a", 0, 0, 0], ["Li", "3a", 0, 0, 0.2489], ["Li", "3a", 0, 0, 0.4987], ["Li", "3a", 0, 0, 0.7482], ["Ta", "3a", 0, 0, 0.1405], ["Ta", "3a", 0, 0, 0.3905], ["Ta", "3a", 0, 0, 0.8904], ["Nb", "3a", 0, 0, 0.6402], ["O", "9b", 0.0459, 0.7025, 0.3567], ["O", "9b", 0.0469, 0.3439, 0.1067], ["O", "9b", 0.0469, 0.3436, 0.6066], ["O", "9b", 0.0471, 0.703, 0.8567]], "relaxed_in": "r²SCAN", "before_relaxation": {"source": "an ordered model of a disordered alloy, made by putting other elements into a structure from the Materials Project or the Crystallography Open Database and relaxing it with the learned potential PET-OMat", "space_group": "R3", "cell": {"a": 5.185, "c": 27.971}, "sites": [["Li", "3a", 0, 0, 0], ["Li", "3a", 0, 0, 0.2483], ["Li", "3a", 0, 0, 0.4983], ["Li", "3a", 0, 0, 0.7478], ["Ta", "3a", 0, 0, 0.1391], ["Ta", "3a", 0, 0, 0.3893], ["Ta", "3a", 0, 0, 0.8888], ["Nb", "3a", 0, 0, 0.6387], ["O", "9b", 0.0445, 0.7031, 0.3551], ["O", "9b", 0.0473, 0.343, 0.1049], ["O", "9b", 0.0469, 0.344, 0.6044], ["O", "9b", 0.0475, 0.7044, 0.8547]]}}, "values": {"formation_energy_eV_per_atom": -2.907, "energy_above_hull_meV_per_atom": 1, "cohesive_energy_eV_per_atom": 6.44, "band_gap_eV": 4.15, "density_g_per_cm3": 6.75, "volume_Å3_per_atom": 10.52, "magnetic_order": "none", "formation_energy_with_spin_orbit_eV_per_atom": -2.905, "band_gap_with_spin_orbit_eV": 4.07, "dimensions_of_bonding": 3, "is_polar": true, "nearest_neighbours_Å": {"Nb–O": 1.9, "Ta–O": 1.9, "Li–O": 2.03}, "neighbours": {"Li1": "6 O (3 at 2.03 and 3 at 2.29 Å) [LiO₆ octahedron, uneven bonds, angles 73 to 110°]", "Li2, Li3 and Li4": "6 O at 2.04 to 2.26 Å [LiO₆ octahedron, uneven bonds, angles 74 to 110°]", "Ta1, Ta2 and Ta3": "6 O at 1.90 to 2.09 Å [TaO₆ octahedron, angles 82 to 98°]", "Nb": "6 O (3 at 1.90 and 3 at 2.09 Å) [NbO₆ octahedron, uneven bonds, angles 81 to 98°]", "O1": "1 Ta at 1.90 Å, 2 Li at 2.03 and 2.25 Å and 1 Nb at 2.09 Å", "O2 and O4": "2 Ta at 1.90 to 2.09 Å and 2 Li at 2.04 to 2.26 Å", "O3": "1 Nb at 1.90 Å, 2 Li at 2.04 and 2.29 Å and 1 Ta at 2.08 Å"}, "shortest_distances_of_other_pairs_Å": {"Li–Nb": 2.99, "Li–Ta": 2.99, "Li–Li": 3.73, "Ta–Nb": 3.75, "Ta–Ta": 3.75}, "lowest_mixture_of_other_formulas": [{"formula": "LiTaO3", "space_group": "R3c", "share_of_atoms": 0.75, "formation_energy_eV_per_atom": -2.946, "structure_is_from": "the Materials Project"}, {"formula": "LiNbO3", "space_group": "R3c", "share_of_atoms": 0.25, "formation_energy_eV_per_atom": -2.797, "structure_is_from": "the Materials Project"}], "energy_above_that_mixture_meV_per_atom": 1}, "measured": ["Measured on LiNb0.25Ta0.75O3 (alloy, R3c): band gap 4.18 eV (diffuse reflectance)."], "notes_on_the_results": {"notes": ["Through its 6 O, each Li shares faces with 0 to 1 Ta and 0 to 1 Nb, edges with 0 to 3 Ta and 0 to 3 Nb, and corners with 6 Li (Li–O–Li 121 to 122°), 0 to 3 Ta and 0 to 3 Nb. Through its 6 O, Ta1 shares a face with 1 Li, edges with 3 Li, and corners with 3 Li and 6 Ta (Ta–O–Ta 140°). Through their 6 O, Ta2 and Ta3 each share a face with 1 Li, edges with 3 Li, and corners with 3 Li, 3 Ta (Ta–O–Ta 140°) and 3 Nb. Through its 6 O, Nb shares a face with 1 Li, edges with 3 Li, and corners with 3 Li and 6 Ta.", "No moments survive from a start with parallel spins.", "Whether the band gap is direct is left open, since the calculated cell is nearly 2 copies of a smaller one, whose bands it folds together."]}, "run_times": {"relaxation_and_ground_state": ["The learned potential PET-MAD, first guess at the structure, which DFT may not use (20 atoms): 14 s on 4 vCPUs (Intel Xeon).", "r²SCAN single point, 3 runs (20 atoms): from 5 s (32 k-points) to 18 s (242 k-points) on 4 vCPUs, summing to 32 s.", "r²SCAN relaxation (20 atoms, 49 k-points, 6 steps): 11 s on 4 vCPUs (Intel Xeon 6975P-C).", "r²SCAN single point with band energies, 6 runs (20 atoms, 49 k-points): from 7 s (bands at 7 k-points) to 24 s (bands at 46 k-points) on 4 vCPUs, summing to 76 s.", "r²SCAN+SOC single point with band energies (20 atoms, 32 k-points, bands at 12 k-points): 23 s on 16 vCPUs (Intel Xeon).", "Together these used 15 vCPU-minutes."]}}